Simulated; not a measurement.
{"material": "amorphous SiO₂/largely crystalline HfO₂ with an oxide layer of 75% Pa and 25% Ga", "family": "dipole layers between amorphous silica and largely crystalline hafnia", "design": {"dopant": "Pa", "codopant": "Ga", "share": 25}, "added_cations_1e14_per_cm2": {"Ga": 1.81, "Pa": 5.44}, "method": "Learned potentials made this structure. NEP89 quenched the two films, and PET-MAD relaxed them, and then, with every mass set to 25 u, melted the middle of the stack at 5000 K, held it at 3200 K for 4.5 ps, cooled it to 1400 K in 9 ps and then to 100 K, and relaxed it. r²SCAN at 500 eV (PAW, Γ point, dipole correction) then relaxed it for up to 12 steps, towards 0.12 eV/Å. Atoms tagged 0 stayed where the potentials put them, and those tagged 2 moved as one body. The undoped stacks' and crystalline oxides' values were calculated beforehand in the DFT code, with the same PAW files. A threshold shift is the vacuum step of a blank, which is the same stack with a layer of HfO₂, less this stack's.", "check_against_measurements": "This method missed its check: for six elements, differences between mean shifts were 0.32 V off, where 0.25 was allowed and predicting no change gives 0.44. That supports a large change's direction, and not its size. The other quantities are unchecked. No measured shift was compared for Ga. No measured shift was compared for Pa.", "limits": "There is no silicon channel, gate metal or fixed charge, and the layer was put at the interface by hand. The potentials have no explicit long-range electrostatics. PET-MAD's energies favour large dipoles more than r²SCAN's do, so it probably exaggerates differences between layers. The slab's free faces can set its gap. The melt's height is fixed by an assumed volume for each oxide, which the added thickness mostly repeats.", "note": "This is one small glass. Its step scatters from glass to glass by 0.6 to 1.2 V, depending on the layer, so only the mean of many is a prediction. A state's shares are as the DFT code divides it among the atoms, and another division would give other shares.", "zero_of_the_shifts": "The blank only adds HfO₂ to HfO₂, which should shift nothing, yet its vacuum step lies 0.26 ± 0.05 V from that of the stack with no layer, for an unknown cause. So the zero of these shifts is unsure by about that much, and those from the blank were mostly more negative than the measured ones. This layer's mean shift is negative from the blank and positive from the stack with no layer, so the calculation doesn't show which way it moves a threshold.", "threshold_shift_of_all_cells_V": {"mean": -0.136, "standard_error": 0.065, "cells": 128, "mean_from_the_stack_with_no_layer": 0.129}, "r2SCAN": {"vacuum_step_hafnia_less_silica_eV": -0.778, "slab_gap_eV": 2.889, "highest_filled_state_shares": {"O": 0.96, "Si": 0.0, "Hf": 0.04, "Pa": 0.0, "Ga": 0.0}, "lowest_empty_state_shares": {"O": 0.1, "Si": 0.0, "Hf": 0.0, "Pa": 0.9, "Ga": 0.0}, "threshold_shift_V": -0.815, "largest_force_left_eV_per_angstrom": 0.103, "dopants": {"Ga": {"effective_coordination_number": 3.93, "oxygen_bond_angstrom": 1.866, "share_of_its_oxygens_on_Si": 0.14, "share_of_its_oxygens_on_Hf": 0.57}, "Pa": {"effective_coordination_number": 4.94, "oxygen_bond_angstrom": 2.157, "share_of_its_oxygens_on_Si": 0.25, "share_of_its_oxygens_on_Hf": 0.57}}, "Si_O_Si_bridges": 43, "oxygens_on_one_Si": 10, "O_O_bonds": 0}, "structure_from_the_learned_potentials": {"cell_angstrom": [10.5, 10.5, 30.0], "elements": "O O O Si O O Si O O Si Si Si O O Si Si O Si O Si O Si Si Si O O Si O Si O O O Si Si O O Si O O Si O O Si O O O O O O O O O O Si O Si Si O O Si O O O O O O O O Si O O O O O O O Hf Hf Hf Hf Hf Hf O Hf O Hf O O O O Hf O Hf O O O Hf O O Hf O O O O O O Hf Hf O O O O Hf Hf O O O O O O O O O O Hf O O O O O Hf Hf Hf Hf O Hf O Hf O O O O O Hf Pa O Pa Ga O O O O Pa Pa Pa O O Ga O O O Pa O O O O O O O O", "tags": "10010000100000111011110111110010001010000100001011110011000110000111010121122221211111121222112222112211111121212121211121222121221122221212122111111111111111111111111111", "positions_angstrom": [[4.742, 7.527, 16.629], [1.394, 6.51, 7.648], [8.62, 4.161, 5.391], [0.521, 6.477, 11.195], [8.257, 10.079, 8.931], [5.277, 7.773, 5.863], [3.845, 8.242, 6.431], [9.301, 0.424, 6.829], [5.482, 8.131, 10.403], [4.896, 7.31, 9.141], [1.675, 0.043, 9.017], [8.517, 4.153, 8.519], [9.757, 8.275, 7.562], [2.667, 0.768, 7.98], [8.494, 10.147, 10.556], [7.092, 2.397, 11.206], [7.782, 8.902, 11.296], [6.628, 7.547, 6.717], [3.591, 7.093, 11.875], [6.597, 7.866, 11.564], [4.125, 2.164, 10.213], [8.005, 5.599, 17.648], [4.367, 3.67, 6.434], [4.2, 7.87, 13.185], [1.072, 10.374, 13.174], [4.196, 5.953, 9.698], [8.298, 5.186, 11.367], [0.86, 7.638, 12.222], [2.022, 5.938, 6.266], [6.277, 7.185, 8.284], [10.027, 10.065, 11.005], [3.202, 4.806, 6.299], [3.911, 0.792, 6.969], [8.727, 9.536, 7.48], [6.556, 2.683, 9.704], [3.847, 7.892, 8.035], [0.768, 0.391, 11.683], [3.892, 2.138, 6.011], [4.679, 3.568, 8.023], [0.535, 7.675, 8.369], [0.061, 2.708, 6.56], [1.261, 0.577, 15.75], [7.195, 4.681, 6.061], [7.486, 8.92, 6.649], [1.434, 8.998, 8.613], [0.747, 5.16, 5.549], [7.083, 6.694, 18.415], [3.81, 9.864, 6.188], [0.01, 7.073, 9.781], [7.888, 1.015, 11.206], [1.232, 4.031, 18.764], [5.813, 2.374, 12.207], [7.202, 4.192, 7.599], [10.064, 4.243, 6.211], [5.957, 6.9, 20.754], [3.404, 5.685, 11.104], [5.148, 2.332, 8.952], [7.341, 6.294, 6.0], [0.371, 0.977, 8.816], [4.245, 2.701, 11.757], [1.992, 0.16, 10.603], [2.702, 7.331, 5.676], [9.688, 4.899, 7.662], [8.979, 2.593, 8.636], [5.714, 4.137, 5.583], [1.794, 5.482, 10.949], [3.346, 1.91, 12.81], [8.265, 5.054, 9.785], [9.943, 1.676, 7.684], [3.965, 4.309, 11.751], [5.21, 1.019, 7.965], [5.803, 8.139, 12.946], [9.976, 0.829, 24.609], [2.061, 8.296, 16.073], [4.661, 0.793, 19.416], [1.227, 3.222, 22.593], [2.979, 4.64, 23.074], [1.226, 1.977, 24.181], [8.232, 7.222, 24.184], [3.12, 4.367, 17.59], [6.479, 4.641, 23.074], [8.324, 3.392, 20.383], [9.176, 1.696, 14.671], [8.939, 0.415, 19.349], [1.598, 3.012, 14.589], [0.311, 5.798, 18.738], [6.627, 9.68, 21.017], [8.238, 8.471, 22.601], [8.702, 4.595, 18.722], [1.228, 5.75, 22.794], [9.979, 9.886, 23.087], [1.23, 8.472, 22.601], [1.873, 0.668, 17.794], [1.746, 6.959, 19.618], [9.982, 8.518, 24.563], [2.978, 8.52, 24.557], [8.228, 1.975, 24.179], [2.976, 3.272, 24.549], [10.339, 6.804, 14.564], [4.741, 5.002, 20.254], [9.977, 3.271, 24.554], [4.727, 0.502, 22.79], [1.79, 5.978, 17.274], [9.856, 1.992, 20.387], [9.935, 9.765, 20.798], [3.972, 5.948, 18.705], [4.74, 9.626, 20.411], [1.178, 3.036, 20.503], [4.73, 5.754, 22.786], [9.004, 4.268, 14.446], [6.476, 3.271, 24.545], [2.96, 4.381, 20.962], [2.976, 9.888, 23.083], [3.003, 7.626, 17.78], [2.983, 6.077, 24.602], [7.903, 9.174, 18.774], [8.23, 0.498, 22.795], [10.077, 4.502, 20.916], [6.238, 4.716, 14.002], [1.855, 9.275, 18.586], [2.978, 0.832, 24.605], [9.708, 9.202, 15.393], [1.226, 0.5, 22.796], [4.725, 3.228, 22.59], [6.477, 9.889, 23.082], [7.214, 7.576, 15.767], [6.48, 6.078, 24.601], [4.371, 4.663, 16.138], [8.234, 3.222, 22.593], [8.23, 5.751, 22.79], [6.341, 8.496, 17.412], [5.498, 6.063, 15.389], [4.726, 1.978, 24.175], [4.731, 7.224, 24.18], [9.978, 6.076, 24.606], [9.979, 4.637, 23.078], [7.277, 2.38, 16.736], [1.23, 7.223, 24.185], [6.285, 10.418, 16.994], [6.481, 8.52, 24.554], [2.839, 9.578, 21.033], [4.729, 8.476, 22.598], [6.475, 0.831, 24.603], [1.129, 8.654, 20.42], [1.225, 8.352, 14.243], [7.488, 1.788, 19.421], [5.389, 1.647, 17.685], [9.878, 0.459, 15.824], [9.399, 6.395, 17.199], [0.337, 1.959, 11.854], [3.999, 6.708, 14.266], [4.736, 8.559, 18.817], [7.122, 3.179, 14.918], [3.164, 1.129, 14.837], [10.463, 3.208, 13.536], [1.859, 1.456, 19.596], [10.102, 0.645, 17.722], [9.054, 7.484, 15.64], [5.099, 1.948, 15.217], [9.84, 5.473, 11.827], [8.013, 3.62, 11.854], [7.76, 7.641, 20.454], [7.13, 4.988, 16.46], [4.74, 3.553, 18.794], [3.604, 0.119, 16.693], [3.419, 9.2, 13.647], [9.775, 7.227, 19.98], [6.61, 4.383, 20.908], [7.252, 6.364, 11.708], [2.909, 2.396, 17.112]]}, "structure_after_r2SCAN": {"cell_angstrom": [10.5, 10.5, 30.0], "elements": "O O O Si O O Si O O Si Si Si O O Si Si O Si O Si O Si Si Si O O Si O Si O O O Si Si O O Si O O Si O O Si O O O O O O O O O O Si O Si Si O O Si O O O O O O O O Si O O O O O O O Hf Hf Hf Hf Hf Hf O Hf O Hf O O O O Hf O Hf O O O Hf O O Hf O O O O O O Hf Hf O O O O Hf Hf O O O O O O O O O O Hf O O O O O Hf Hf Hf Hf O Hf O Hf O O O O O Hf Pa O Pa Ga O O O O Pa Pa Pa O O Ga O O O Pa O O O O O O O O", "tags": "10010000100000111011110111110010001010000100001011110011000110000111010121122221211111121222112222112211111121212121211121222121221122221212122111111111111111111111111111", "positions_angstrom": [[4.437, 7.121, 16.681], [1.394, 6.51, 7.648], [8.62, 4.161, 5.391], [0.516, 6.432, 11.193], [8.257, 10.079, 8.931], [5.277, 7.773, 5.863], [3.845, 8.242, 6.431], [9.301, 0.424, 6.829], [5.461, 8.162, 10.383], [4.896, 7.31, 9.141], [1.675, 0.043, 9.017], [8.517, 4.153, 8.519], [9.757, 8.275, 7.562], [2.667, 0.768, 7.98], [8.469, 10.13, 10.558], [7.069, 2.387, 11.195], [7.752, 8.896, 11.318], [6.628, 7.547, 6.717], [3.551, 7.088, 11.819], [6.533, 7.888, 11.58], [4.124, 2.148, 10.21], [7.685, 5.209, 17.654], [4.367, 3.67, 6.434], [4.11, 7.808, 13.184], [1.043, 10.323, 13.167], [4.223, 5.934, 9.691], [8.25, 5.2, 11.356], [0.86, 7.533, 12.291], [2.022, 5.938, 6.266], [6.277, 7.185, 8.284], [10.003, 10.045, 11.006], [3.202, 4.806, 6.299], [3.911, 0.792, 6.969], [8.727, 9.536, 7.48], [6.552, 2.695, 9.698], [3.847, 7.892, 8.035], [0.74, 0.373, 11.686], [3.892, 2.138, 6.011], [4.679, 3.568, 8.023], [0.535, 7.675, 8.369], [0.061, 2.708, 6.56], [1.016, 0.102, 15.722], [7.195, 4.681, 6.061], [7.486, 8.92, 6.649], [1.434, 8.998, 8.613], [0.747, 5.16, 5.549], [6.779, 6.317, 18.417], [3.81, 9.864, 6.188], [0.02, 7.078, 9.792], [7.871, 1.009, 11.195], [0.894, 3.609, 18.764], [5.798, 2.315, 12.199], [7.202, 4.192, 7.599], [10.064, 4.243, 6.211], [5.713, 6.307, 20.762], [3.396, 5.658, 11.08], [5.148, 2.332, 8.952], [7.341, 6.294, 6.0], [0.371, 0.977, 8.816], [4.218, 2.66, 11.77], [1.967, 0.168, 10.609], [2.702, 7.331, 5.676], [9.688, 4.899, 7.662], [8.979, 2.593, 8.636], [5.714, 4.137, 5.583], [1.784, 5.445, 10.901], [3.343, 1.835, 12.823], [8.228, 5.066, 9.774], [9.943, 1.676, 7.684], [3.954, 4.278, 11.746], [5.21, 1.019, 7.965], [5.691, 8.21, 12.919], [9.612, 0.282, 24.616], [1.846, 7.862, 16.043], [4.309, 0.423, 19.371], [0.863, 2.675, 22.6], [2.616, 4.092, 23.081], [0.863, 1.429, 24.188], [7.869, 6.674, 24.191], [2.774, 3.964, 17.601], [6.115, 4.093, 23.081], [7.983, 2.925, 20.384], [9.048, 1.503, 14.602], [8.662, 0.005, 19.306], [1.4, 2.609, 14.605], [-0.023, 5.375, 18.734], [6.248, 9.149, 21.016], [7.874, 7.923, 22.609], [8.355, 4.202, 18.742], [0.865, 5.202, 22.801], [9.616, 9.338, 23.094], [0.866, 7.924, 22.608], [1.634, 0.234, 17.765], [1.432, 6.512, 19.622], [9.619, 7.97, 24.57], [2.614, 7.972, 24.564], [7.864, 1.427, 24.186], [2.612, 2.725, 24.556], [10.105, 6.684, 14.533], [4.425, 4.546, 20.273], [9.613, 2.723, 24.561], [4.364, -0.046, 22.797], [1.444, 5.578, 17.288], [9.515, 1.524, 20.377], [9.564, 9.286, 20.775], [3.635, 5.519, 18.742], [4.355, 9.3, 20.414], [0.852, 2.589, 20.498], [4.366, 5.206, 22.793], [8.796, 4.052, 14.501], [6.112, 2.723, 24.552], [2.624, 3.873, 20.95], [2.612, 9.34, 23.09], [2.686, 7.198, 17.816], [2.619, 5.529, 24.609], [7.611, 8.748, 18.794], [7.866, -0.05, 22.802], [9.724, 3.995, 20.933], [6.002, 4.348, 14.058], [1.534, 8.843, 18.577], [2.614, 0.284, 24.612], [9.35, 8.968, 15.38], [0.862, -0.048, 22.803], [4.362, 2.68, 22.598], [6.114, 9.341, 23.09], [6.926, 7.208, 15.797], [6.116, 5.53, 24.608], [3.884, 4.385, 16.063], [7.87, 2.675, 22.6], [7.867, 5.203, 22.797], [6.026, 8.108, 17.44], [5.178, 5.684, 15.43], [4.363, 1.43, 24.182], [4.367, 6.676, 24.188], [9.615, 5.528, 24.614], [9.616, 4.09, 23.086], [7.097, 1.951, 16.682], [0.866, 6.675, 24.192], [6.041, 10.033, 17.067], [6.117, 7.972, 24.561], [2.478, 9.101, 21.036], [4.365, 7.928, 22.605], [6.112, 0.283, 24.61], [0.768, 8.169, 20.426], [0.941, 8.287, 14.318], [7.16, 1.334, 19.35], [5.143, 1.271, 17.674], [9.626, 0.222, 15.807], [9.073, 5.982, 17.152], [0.277, 1.937, 11.889], [4.006, 6.537, 14.142], [4.43, 8.166, 18.868], [6.896, 2.825, 14.937], [2.929, 0.927, 14.802], [10.256, 3.099, 13.582], [1.531, 1.032, 19.557], [9.839, 0.31, 17.691], [8.767, 7.191, 15.641], [4.866, 1.715, 15.325], [9.801, 5.449, 11.801], [7.979, 3.621, 11.836], [7.432, 7.253, 20.452], [6.776, 4.548, 16.509], [4.454, 3.155, 18.711], [3.396, -0.177, 16.638], [3.254, 9.051, 13.763], [9.471, 6.757, 20.0], [6.232, 3.795, 20.914], [7.188, 6.366, 11.729], [2.584, 2.013, 17.056]]}, "run_times": ["melt and quench of 2 cells with the learned potential PET-MAD, 64 runs (170 atoms): 2,707 to 6,638 s each on 4 vCPUs (AMD EPYC, Intel Xeon).", "r²SCAN relaxation, 128 runs (170 atoms): 291 to 1,567 s each on 16 vCPUs (AMD EPYC, Intel Xeon).", "HSE06 single point, 4 runs (170 atoms): 476 to 1,054 s each on 16 vCPUs (AMD EPYC, Intel Xeon)."]}